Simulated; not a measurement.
{"formula": "EuGeS3", "space_group": "P-1", "property": "surface energy and band edges", "of": {"face": "(0 0 1)", "termination": "3 S, with Eu at 0.67 Å beneath it as cut"}, "method": {"name": "r²SCAN+rVV10 on a slab, with HSE06 for the band edges that are marked so", "program": "our DFT code", "known_error": "Magnets with a gap are untested, and on ten faces of other crystals ionisation energies were on average 0.8 eV too low in r²SCAN and 0.4 eV off in HSE06, and up to 1.7 and 1.1 too low."}, "notes": ["The slab was started in the crystal's magnetic order, and no other was tried at the face.", "The moments are sizes, for each element's outermost atoms, however deep those lie. Each is within a sphere whose radius is about 0.4 of its atom's shortest bond, so a change in that bond at the face changes the value by that alone.", "The cut breaks 8.9 Eu–S (2.99 to 3.14 Å) bonds per nm², for the two new faces together.", "The slab's atoms weren't shaken in DFT, so any distortion that orders the orbitals at the face may have been missed. In our tests with a U on six faces whose ions have a choice of orbitals, shaking lowered two surface energies, by 12 and 23%.", "The slab is bare and stoichiometric. A learned potential (PET-OMat) chose its cut and starting positions, from which r²SCAN+rVV10 relaxed it, with its middle held. A reconstruction may have been missed.", "The remaining notes are on the crystal's structure and ground state.", "r²SCAN can make the volume of a compound of divalent Eu 5% too small.", "r²SCAN puts europium's filled 4f states too high, so the real gap may be much wider than r²SCAN's.", "r²SCAN+rVV10 can choose the wrong magnetic order, or give one to a crystal that really has none."], "caution": "The crystal's structure or ground state is in some doubt; see the notes after the results.", "structure": {"cell": {"a": 8.329, "b": 8.383, "c": 11.667, "alpha": 69.24, "beta": 80.62, "gamma": 75.88}, "sites": [["Eu", "2i", 0.0727, 0.454, 0.3115], ["Eu", "2i", 0.2537, 0.2396, 0.0007], ["Eu", "2i", 0.3944, 0.7654, 0.3648], ["Ge", "2i", 0.0574, 0.0186, 0.6839], ["Ge", "2i", 0.2707, 0.7801, 0.9699], ["Ge", "2i", 0.411, 0.6602, 0.6954], ["S", "2i", 0.0467, 0.7162, 0.4275], ["S", "2i", 0.108, 0.5941, 0.039], ["S", "2i", 0.141, 0.0438, 0.8523], ["S", "2i", 0.1441, 0.1259, 0.2683], ["S", "2i", 0.2749, 0.451, 0.7356], ["S", "2i", 0.2925, 0.9268, 0.5782], ["S", "2i", 0.3752, 0.3905, 0.4315], ["S", "2i", 0.3814, 0.8452, 0.1003], ["S", "2i", 0.4996, 0.6835, 0.86]], "relaxed_in": "r²SCAN+rVV10", "starting_structure": "a calculated one from the Materials Project", "slab": {"atoms": 60, "thickness_A": 21.7, "surface_cell": {"a": 8.33, "b": 8.38, "gamma": 75.9}}}, "values": {"surface_energy_J_per_m2": 0.38, "ionisation_energy_eV": 3.85, "electron_affinity_eV": 3.53, "ionisation_energy_hse06_eV": 5.09, "electron_affinity_hse06_eV": 3.24, "gap_at_face_eV": 0.32, "tensile_surface_stress_averaged_over_directions_N_per_m": 0.2, "outer_atoms_move_out_from_slab_middle_A": {"S": 0.02}, "moment_within_spheres_of_topmost_atoms_μB": {"Eu": 6.85}, "their_moment_within_spheres_in_the_crystal_μB": {"Eu": 6.84}}, "ground_state": {"method": "r²SCAN+rVV10", "program": "our DFT code", "energy_above_hull_meV_per_atom": 6, "magnetic_order": "ferromagnetic", "kind_of_order_is_decided_in_this_method": false}, "notes_on_the_results": {"notes": ["The band edges in HSE06 rest on its gap for the crystal, of 1.84 eV. With divalent europium this gap depends on the code: VASP's is usually about 0.3 eV narrower than our DFT code's.", "The remaining notes are on the crystal's structure and ground state.", "The magnetic order is undecided, since the lowest states are too close to rank with confidence.", "The gap depends on the order: in r²SCAN+rVV10 and on the same k-points, another state, with opposed spins and no net moment, has a gap that is 0.05 eV wider."]}, "run_times": {"this_property": ["The learned potential PET-OMat, first guess at the structure, which DFT may not use (30 atoms): 6 s on 4 vCPUs (AMD EPYC).", "The learned potential PET-OMat, screening and relaxations of candidate slabs, 3 runs (at most 96 atoms): from 79 s (1 face) to 8.2 min (15 faces) on 16 vCPUs, summing to 11 min.", "Our DFT code, r²SCAN+rVV10 relaxation in a fixed cell, 6 runs (spin-polarised, cell with vacuum): from 87 s (30 atoms, 9 k-points, 5 steps) to 11 min (60 atoms, 20 k-points, 4 steps) on 16 vCPUs (Intel Xeon), summing to 34 min.", "Our DFT code, r²SCAN+rVV10 single point, 9 runs (spin-polarised): from 40 s (30 atoms, 4 k-points, cell with vacuum) to 7.7 min (60 atoms, 35 k-points, cell with vacuum) on 16 vCPUs (Intel Xeon), summing to 29 min.", "Our DFT code, r²SCAN+rVV10 single point with band energies, 4 runs (spin-polarised): from 23 s (30 atoms, 12 k-points, bands at 1 k-point) to 14 min (90 atoms, 12 k-points, bands at 17 k-points, cell with vacuum) on 16 vCPUs (Intel Xeon), summing to 21 min.", "Our DFT code, HSE06 single point with band energies (30 atoms, 12 k-points, bands at 3 k-points, spin-polarised): 2.5 min on 32 vCPUs (Intel Xeon).", "Our DFT code, HSE06 single point (30 atoms, 4 k-points, spin-polarised, cell with vacuum): 3.5 min on 16 vCPUs (Intel Xeon).", "Together these used 28 vCPU-hours.", "These runs were for 3 cuts of its faces together."]}}